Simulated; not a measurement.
{"formula": "Zn2CoWO6", "space_group": "R3", "property": "phonon spectrum", "method": {"name": "harmonic phonons by finite displacements in r²SCAN+U", "program": "The DFT code for the forces and phonopy 4.13 for the interpolation, with our own scripts for the force constants and sums", "known_error": "In our tests of r²SCAN on magnetic insulators, mostly with a U, the highest optical frequency at Γ, without any longitudinal shift, was typically 1% from the measured one and at worst 35% (17 crystals), and the entropy, which lacks the spins' part, up to 22% too low (4)."}, "notes": ["The force constants are from frozen waves at 4 distinct wavevectors, on a superlattice that is at least 10 Å across.", "The LO–TO splitting is from Born charges and ε∞ found by perturbation theory with PBEsol+U, on the crystal as relaxed in PBEsol+U, with a U of 3.32 eV on Co and 6.2 eV on W, so the longitudinal modes and the highest frequency are less sure than the rest.", "The optical frequencies at Γ are without the shift of the longitudinal modes.", "The sums over the modes are given whether or not the crystal survives to each temperature, and leave out anharmonicity, thermal expansion and the spins' part.", "An instability between the calculated wavevectors could be missed, as could a weak one to a uniform strain.", "The Debye temperature is that of a Debye spectrum with the same mean frequency, and can lie far from the usual one, which rests on the sound waves.", "The dispersion's lines are in the reciprocal axes of the conventional cell, and run from Γ up to the wave that doubles the primitive cell. A point with * is interpolated, which is least sure for the lowest branches, and can make a real mode imaginary. At ζ = 0 the longitudinal modes have their shift for that direction.", "Wavevectors q are in the reciprocal axes of the conventional cell.", "The values leave out spin–orbit coupling.", "The remaining notes are on the crystal's structure and ground state.", "In our tests on oxides, the gap in r²SCAN with a U missed measured ones by 0.5 eV on average, and was about as often too wide as too narrow.", "r²SCAN+U can choose the wrong magnetic order, or give one to a crystal that really has none."], "values": {"has_imaginary_modes": false, "highest_frequency_cm-1": 841, "optical_frequencies_at_gamma_cm-1": [64, 145, 145, 153, 173, 173, 184, 220, 220, 240, 240, 267, 267, 270, 375, 375, 375, 422, 480, 480, 499, 579, 579, 614, 649, 649, 819], "highest_longitudinal_frequency_at_gamma_cm-1": 838, "frequencies_at_zone_boundary_cm-1": {"q = (1/2, 0, 1/2)": [46, 85, 87, 104, 118, 137, 159, 168, 185, 196, 217, 237, 250, 251, 263, 278, 314, 345, 375, 386, 420, 472, 501, 551, 563, 598, 608, 683, 742, 819], "q = (0, 1/2, 1)": [51, 75, 98, 111, 132, 139, 150, 162, 172, 197, 209, 229, 248, 261, 296, 301, 317, 355, 368, 412, 427, 490, 495, 542, 563, 582, 623, 680, 729, 817], "q = (0, 0, 3/2)": [66, 79, 79, 111, 111, 139, 172, 192, 192, 211, 229, 229, 246, 246, 278, 278, 350, 371, 371, 386, 432, 474, 474, 548, 576, 576, 653, 653, 707, 841]}, "dispersion_cm-1": {"(ζ, 0, 0)": {"ζ = 0": [0, 0, 0, 64, 145, 153, 153, 173, 174, 184, 220, 232, 240, 241, 267, 270, 280, 375, 375, 422, 433, 480, 499, 535, 579, 596, 614, 649, 748, 819], "ζ = 3/4*": [55, 76, 88, 110, 124, 139, 161, 172, 181, 208, 218, 229, 246, 262, 277, 312, 321, 339, 380, 391, 425, 486, 493, 527, 569, 587, 630, 669, 727, 828], "ζ = 3/2": [51, 75, 98, 111, 132, 139, 150, 162, 172, 197, 209, 229, 248, 261, 296, 301, 317, 355, 368, 412, 427, 490, 495, 542, 563, 582, 623, 680, 729, 817]}, "(ζ, ζ, 0)": {"ζ = 0": [0, 0, 0, 64, 145, 153, 153, 173, 174, 184, 220, 232, 240, 241, 267, 270, 280, 375, 375, 422, 433, 480, 499, 535, 579, 596, 614, 649, 748, 819], "ζ = 1/3*": [51, 80, 99, 113, 121, 130, 132, 174, 183, 194, 219, 232, 245, 254, 279, 304, 324, 338, 373, 408, 420, 476, 504, 531, 567, 588, 615, 701, 723, 819], "ζ = 1/2": [51, 75, 98, 111, 132, 139, 150, 162, 172, 197, 209, 229, 248, 261, 296, 301, 317, 355, 368, 412, 427, 490, 495, 542, 563, 582, 623, 680, 729, 817]}, "(0, 0, ζ)": {"ζ = 0": [0, 0, 0, 75, 145, 145, 156, 173, 173, 220, 220, 240, 240, 249, 267, 267, 361, 375, 375, 381, 422, 480, 480, 546, 579, 579, 649, 649, 699, 838], "ζ = 3/4*": [54, 56, 68, 107, 118, 127, 153, 179, 194, 214, 225, 235, 246, 256, 265, 275, 353, 362, 387, 388, 427, 465, 485, 547, 569, 586, 643, 658, 703, 839], "ζ = 3/2": [66, 79, 79, 111, 111, 139, 172, 192, 192, 211, 229, 229, 246, 246, 278, 278, 350, 371, 371, 386, 432, 474, 474, 548, 576, 576, 653, 653, 707, 841]}}, "density_of_states": {"bin_width_cm-1": 50, "percent_of_modes": [2, 9, 11, 11, 12, 9, 7, 5, 5, 6, 4, 7, 3, 3, 3, 0, 3]}, "mean_frequency_cm-1": 340, "mean_frequency_by_element_cm-1": {"Zn": 170, "Co": 202, "W": 184, "O": 445}, "debye_temperature_of_the_mean_frequency_K": 652, "widest_gap_cm-1": 69, "branch_groups": [{"branches": 21, "range_cm-1": [0, 433], "kinetic_energy_percent": {"O": 45, "Zn": 27, "Co": 14, "W": 13}}, {"branches": 2, "range_cm-1": [465, 504], "kinetic_energy_percent": {"O": 94}}, {"branches": 3, "range_cm-1": [522, 598], "kinetic_energy_percent": {"O": 94}}, {"branches": 3, "range_cm-1": [608, 748], "kinetic_energy_percent": {"O": 95}}, {"branches": 1, "range_cm-1": [817, 841], "kinetic_energy_percent": {"O": 99}}], "zero_point_energy_meV_per_atom": 63.2, "vibrational_free_energy_meV_per_atom": {"50 K": 63, "100 K": 61, "200 K": 50, "298 K": 32, "600 K": -61, "1000 K": -240}, "vibrational_entropy_J_per_K_mol_atoms": {"50 K": 1.8, "100 K": 5.9, "200 K": 14.4, "298 K": 21.4, "600 K": 36.6, "1000 K": 48.7}, "isochoric_heat_capacity_J_per_K_mol_atoms": {"50 K": 3.6, "100 K": 8.8, "200 K": 15.8, "298 K": 19.4, "600 K": 23.2, "1000 K": 24.3}, "isochoric_specific_heat_at_298_K_J_per_g_K": 0.414, "mean_on_site_force_constant_N_per_m": {"Zn": 159, "Co": 162, "W": 604, "O": 221}, "rms_displacement_along_one_axis_at_298_K_Å": {"Zn": 0.107, "Co": 0.073, "W": 0.062, "O": 0.083}, "rms_displacement_along_one_axis_at_0_K_Å": {"Zn": 0.047, "Co": 0.041, "W": 0.028, "O": 0.056}, "rms_displacement_by_axis_at_298_K_Å": {"Zn": {"c": 0.148, "perpendicular to c": 0.08}, "Co": {"c": 0.083, "perpendicular to c": 0.067}, "W": {"c": 0.06, "perpendicular to c": 0.063}, "O": {"c": 0.091, "perpendicular to c": 0.079}}}, "structure": {"cell": {"a": 5.184, "c": 13.841}, "sites": [["Zn", "3a", 0, 0, 0], ["Zn", "3a", 0, 0, 0.4615], ["Co", "3a", 0, 0, 0.7103], ["W", "3a", 0, 0, 0.2124], ["O", "9b", 0.0147, 0.645, 0.9471], ["O", "9b", 0.0494, 0.3676, 0.7831]], "relaxed_in": "r²SCAN+U (U = 2.3 eV on Co and 3 eV on W)", "starting_structure": "a calculated one from the Materials Project"}, "ground_state": {"method": "r²SCAN+U", "program": "dft", "energy_above_hull_meV_per_atom": 57, "magnetic_order": "antiferromagnetic"}, "notes_on_the_results": {"notes": ["The zone's boundary is listed only where a wave doubles the cell. The softest mode there has 90% of its kinetic energy on Zn, and moves the atoms mostly along c. Zn moves furthest.", "The forces are those of its calculated antiferromagnetic order at 0 K.", "The remaining notes are on the crystal's structure and ground state.", "The crystal's relaxation began in space group P1 with 10 atoms in the primitive cell, and ended within 0.03 Å of the higher symmetry of space group R3."]}, "run_times": {"this_property": ["r²SCAN+U single point, 93 runs (spin-polarised): from 15 s to 1.8 min (both of those: 20 atoms, 100 k-points) on 16 vCPUs, summing to 98 min.", "PBEsol+U single point, 4 runs (20 atoms, spin-polarised): from 12 s to 18 s (both of those: 49 k-points) on 4 vCPUs (Intel Xeon), summing to 56 s.", "PBEsol+U single point (20 atoms, 196 k-points, spin-polarised): 16 s on 16 vCPUs (Intel Xeon).", "PBEsol+U search for the lowest filling of the orbitals, 2 runs (20 atoms, 16 k-points, spin-polarised, light settings): 8 to 71 s each on 4 vCPUs (Intel Xeon).", "PBEsol+U relaxation (20 atoms, 49 k-points, spin-polarised, 7 steps): 9 s on 16 vCPUs (Intel Xeon).", "PBEsol+U single point with band energies, 2 runs (20 atoms, 196 k-points, spin-polarised): 19 s (bands at 14 k-points) and 35 s (bands at 48 k-points) on 16 vCPUs (Intel Xeon).", "PBEsol+U DFPT permittivity and Born charges with their ground state (20 atoms, 81 k-points, further k-points of its own for the field's response, spin-polarised): 83 s on 16 vCPUs (Intel Xeon).", "phonopy, phonon spectrum and thermal properties from given force constants (10 atoms): 5 s on 4 vCPUs (AMD EPYC).", "phonopy, phonon density of states from given force constants (10 atoms): 3 s on 4 vCPUs (AMD EPYC).", "phonopy, phonon dispersion from given force constants (10 atoms): 2 s on 4 vCPUs (AMD EPYC).", "Together these used 27 vCPU-hours."]}}